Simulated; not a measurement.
{"formula": "K2Mg(SeO4)2·6H2O", "space_group": "P2_1/c", "property": "refractive index and optical absorption", "method": {"name": "r²SCAN by independent particles, moved to HSE06's gap, without excitons, local fields, phonons or spin–orbit coupling", "program": "dft", "known_error": "In our tests on 54 crystals with direct gaps over 1.2 eV, it missed the refractive index measured below the gap by 3% on average, while Abbe numbers were about a quarter too high, and absorption near the edge was often only half the measured."}, "notes": ["The onsets share the error of HSE06's gap. In our tests on 19 crystals other than halides to which it gave over 6 eV, HSE06 missed the measured gap, mostly an edge of absorption, by 0.65 eV on average, and was usually too narrow.", "The remaining notes are on the crystal's structure and ground state.", "The gap in r²SCAN is typically 20 to 30% too narrow, by our tests."], "values": {"refractive_index_at_long_wavelengths": 1.53, "electronic_permittivity": 2.35, "refractive_index_at_589_nm": 1.54, "refractive_index_at_589_nm_by_polarisation": {"nearly perpendicular to the bc plane": 1.54, "along b": 1.54, "at 3° from c": 1.55}, "birefringence_at_long_wavelengths": 0.01, "birefringence_at_589_nm": 0.01, "abbe_number": 63, "onset_of_direct_absorption_at_1_per_μm_eV": 6.8, "onset_above_band_gap_eV": 0.55, "onset_of_direct_absorption_at_10_per_μm_eV": 7.36, "direct_absorption_at_589_nm_per_μm": 0, "efficiency_of_an_ideal_solar_cell_0.5_μm_thick_by_direct_absorption_percent": 0.0}, "measured": ["Measured: size of the birefringence 0.017 (monoclinic Tutton's salt, single crystal, at 589 nm)."], "structure": {"cell": {"a": 6.248, "b": 12.329, "c": 9.191, "beta": 103.8}, "sites": [["K", "4e", 0.3367, 0.1626, 0.6367], ["Mg", "2a", 0, 0, 0], ["H", "4e", 0.0029, 0.1884, 0.8599], ["H", "4e", 0.0741, 0.5993, 0.7627], ["H", "4e", 0.097, 0.1224, 0.249], ["H", "4e", 0.3185, 0.0819, 0.2146], ["H", "4e", 0.338, 0.5576, 0.396], ["H", "4e", 0.3399, 0.64, 0.5268], ["Se", "4e", 0.2788, 0.6339, 0.0868], ["O", "4e", 0.0306, 0.113, 0.8345], ["O", "4e", 0.0349, 0.6746, 0.1069], ["O", "4e", 0.1684, 0.1064, 0.1675], ["O", "4e", 0.2543, 0.5714, 0.9262], ["O", "4e", 0.2899, 0.5675, 0.4893], ["O", "4e", 0.3926, 0.5499, 0.2232], ["O", "4e", 0.4457, 0.7388, 0.0951]], "relaxed_in": "r²SCAN", "starting_structure": "a measured one from the Crystallography Open Database"}, "ground_state": {"method": "r²SCAN", "program": "dft", "energy_above_hull_meV_per_atom": 0, "magnetic_order": "none"}, "notes_on_the_results": {"notes": ["Every transition is moved up by 1.30 eV, which makes the least direct gap 6.25 eV, as in HSE06. That is also its band gap.", "The transition across r²SCAN's least direct gap, at Γ, is weak: its Kane energy 2|p|²/m is 0.03 eV, as a mean over polarisations. That is summed over the 3 transitions within about 0.03 eV of the lowest. The first transition at that point whose mean Kane energy is 1 eV or more lies 0.93 eV higher.", "Direct absorption that is under 1 per μm, but can still matter in a thick piece, begins at the least direct gap of 6.25 eV.", "Some polarisation reaches 1 per μm at 6.75 eV, and at 7.06 eV all of them do, a spread of 0.31 eV. The first polarisation lies at 36° from c and the last at 21° from a, 89° apart.", "Up to 13 eV, the mean ε₂, smoothed by 0.1 eV, has peaks of 2.1 at 8.4 eV, 2.4 at 10.2 eV and 2.1 at 12.4 eV."]}, "run_times": {"this_property": ["HSE06 single point with band energies (62 atoms, 12 k-points, bands at 7 k-points): 45 s on 32 vCPUs (AMD EPYC).", "r²SCAN single point with independent-particle optics (62 atoms, 24 k-points, 315 bands, k·p interpolation between the k-points): 56 s on 16 vCPUs (AMD EPYC).", "r²SCAN single point with independent-particle optics (62 atoms, 24 k-points, 1 k-point for the optics, 105 empty bands): 29 s on 16 vCPUs (AMD EPYC).", "Together these used 47 vCPU-minutes."]}}